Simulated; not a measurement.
{"formula": "EuIrGe2", "space_group": "Cmcm", "property": "relaxed structure and formation energy", "method": {"name": "r²SCAN", "program": "dft", "known_error": "On alloys and other crystals with few anions or none in our tests, it missed measured formation enthalpies by 0.05 eV per atom and volumes by 1.5% on average. Its competing phases and elements may have used one too. Put on one zero, their energies agreed within 0.13 meV per atom in nine of ten, but about one magnetic run in fifty ended in another state."}, "notes": ["A learned potential took the relaxation's first steps, and DFT finished it. No distortion of lower symmetry was looked for, except any that an order of spins or orbitals brings, so the crystal may be unstable against one.", "The values with spin–orbit coupling rest on a further run, with no atom moved and the spins started along c. All the others leave it out.", "The hull is built from a list of measured and predicted phases of these elements, in the same method. Most of those were relaxed by a learned potential and then loosely by DFT, which in a few left the potential's cell as it was.", "In our tests the cohesive energies of 22 transition metals missed by 0.4 eV per atom on average, and a compound carries its elements' errors in proportion.", "The states at the Fermi level are averaged over about 0.1 eV.", "A label such as Ge1 counts that element's sites, in the structure's order.", "The formation energy is relative to distorted bcc Eu (antiferromagnetic in r²SCAN), fcc Ir and diamond Ge.", "r²SCAN puts Eu's filled 4f levels too high, which narrows the gap of a compound of divalent Eu or closes it, and its volume can be 5% too small. It also binds trivalent Eu too weakly, by about 0.6 eV for each Eu atom beyond its usual error, in our test against measurement.", "r²SCAN can choose the wrong magnetic order in a metal."], "values": {"formation_energy_eV_per_atom": -0.728, "energy_above_hull_meV_per_atom": 0, "cohesive_energy_eV_per_atom": 4.99, "band_gap_eV": 0.0, "states_at_fermi_level_per_eV_per_atom": 0.73, "unenhanced_sommerfeld_coefficient_mJ_per_K2_per_mol_of_atoms": 1.72, "density_g_per_cm3": 9.91, "volume_Å3_per_atom": 20.51, "magnetic_order": "antiferromagnetic", "kind_of_order_is_decided_in_this_method": true, "net_moment_μB_per_formula_unit": 0.0, "formation_energy_with_spin_orbit_eV_per_atom": -0.727, "band_gap_with_spin_orbit_eV": 0.0, "states_at_fermi_level_with_spin_orbit_per_eV_per_atom": 0.83, "dimensions_of_bonding": 3, "is_polar": false, "nearest_neighbours_Å": {"Ir–Ge": 2.4, "Eu–Ge": 3.25}, "neighbours": {"Eu": "10 Ge at 3.25 to 3.39 Å and 4 Ir at 3.33 Å", "Ir": "5 Ge (1 at 2.40, 2 at 2.47 and 2 at 2.51 Å) and 4 Eu at 3.33 Å", "Ge1": "1 Ir at 2.40 Å, 2 Ge at 2.57 Å and 6 Eu (4 at 3.28 and 2 at 3.39 Å)", "Ge2": "4 Ir (2 at 2.47 and 2 at 2.51 Å), 4 Ge at 3.08 Å and 4 Eu (2 at 3.25 and 2 at 3.35 Å)"}, "shortest_distances_of_other_pairs_Å": {"Ir–Ir": 3.92}, "lowest_mixture_of_other_formulas": [{"formula": "EuIrGe3", "space_group": "I4mm", "share_of_atoms": 0.417, "formation_energy_eV_per_atom": -0.639, "structure_is_from": "the Materials Project"}, {"formula": "EuIr2Ge2", "space_group": "I4/mmm", "share_of_atoms": 0.417, "formation_energy_eV_per_atom": -0.778, "structure_is_from": "the Materials Project"}, {"formula": "EuGe", "space_group": "Cmcm", "share_of_atoms": 0.167, "formation_energy_eV_per_atom": -0.809, "structure_is_from": "the Materials Project"}], "energy_above_that_mixture_meV_per_atom": -3}, "structure": {"cell": {"a": 4.43, "b": 17.299, "c": 4.281}, "sites": [["Eu", "4c", 0, 0.1068, 0.25], ["Ir", "4c", 0, 0.3199, 0.25], ["Ge", "4c", 0, 0.4588, 0.25], ["Ge", "4c", 0, 0.7518, 0.25]], "relaxed_in": "r²SCAN", "before_relaxation": {"source": "a calculated one from the Materials Project", "space_group": "Cmcm", "cell": {"a": 4.458, "b": 17.335, "c": 4.267}, "sites": [["Eu", "4c", 0, 0.1063, 0.25], ["Ir", "4c", 0, 0.32, 0.25], ["Ge", "4c", 0, 0.459, 0.25], ["Ge", "4c", 0, 0.7529, 0.25]]}}, "notes_on_the_results": {"notes": ["Another structure of this formula, one built by analogy with a form of PrIrGe₂, in space group Immm, lies 21 meV per atom above the crystal.", "The relaxed crystal is itself among the listed phases, one from the Materials Project, and the Materials Project or the COD lists a sample in its space group."]}, "run_times": {"relaxation_and_ground_state": ["r²SCAN single point, 5 runs (8 atoms, spin-polarised): from 14 s (64 k-points) to 24 s (240 k-points, light settings) on 4 vCPUs (AMD EPYC), summing to 1.7 min.", "r²SCAN single point, 9 runs (spin-polarised): from 11 s (16 atoms, 120 k-points, light settings) to 40 s (16 atoms, 288 k-points) on 16 vCPUs (AMD EPYC), summing to 2.8 min.", "r²SCAN relaxation (8 atoms, 280 k-points, spin-polarised, 5 steps): 30 s on 16 vCPUs (Intel Xeon).", "r²SCAN single point with band energies (16 atoms, 288 k-points, bands at 211 k-points, spin-polarised): 63 s on 16 vCPUs (AMD EPYC).", "r²SCAN single point with density of states (16 atoms, 70 k-points, 560-point k-mesh for the density of states, spin-polarised): 33 s on 16 vCPUs (AMD EPYC).", "r²SCAN+SOC single point with density of states (16 atoms, 70 k-points, 560-point k-mesh for the density of states): 18 min on 16 vCPUs (AMD EPYC).", "Together these used 6.2 vCPU-hours."]}}